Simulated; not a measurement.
{"formula": "Pb3Bi(PO4)3", "space_group": "Cc", "property": "relaxed structure and ground state", "method": {"name": "SCAN", "program": "VASP 6.6.1", "in_general": "The crystal is relaxed with density functional theory in VASP, a plane-wave PAW code, using SCAN, a meta-GGA functional, with spin. DFT starts from a learned potential's guess (PET-MAD or PET-OMat) where that lies near the starting structure, and from the starting structure too where the guess goes far. A few collinear magnetic orders are tried wherever a moment survives, and the relaxation keeps the starting symmetry unless such an order lowers it. All this is at 0 K, for perfectly ordered crystals, without zero-point energy, spin–orbit coupling, a Hubbard U or long-range dispersion forces. VASP gives the energies, forces and stresses, and our own optimiser moves the atoms and the cell, with the stress corrected for the finite cutoff.", "caveats": ["Spin–orbit coupling, which is left out, may narrow this gap. In our tests on 266 insulators with bismuth, pooled over methods from PBE and r²SCAN to hybrids and G₀W₀, it took 0.45 eV off the gap in the median, and up to 1.7.", "The real crystal is cubic, with Pb and Bi mixed on one site. This is an ordered model of it."]}, "structure": {"cell": {"a": 10.388, "b": 14.665, "c": 8.992, "beta": 125.22}, "sites": [["Pb", "4a", 0, 0.0045, 0], ["Pb", "4a", 0.0793, 0.43, 0.8612], ["Pb", "4a", 0.1099, 0.2526, 0.2094], ["Bi", "4a", 0.3298, 0.1693, 0.8552], ["P", "4a", 0.25, 0.3698, 0.6087], ["P", "4a", 0.3125, 0.0614, 0.484], ["P", "4a", 0.4452, 0.3102, 0.2272], ["O", "4a", 0.0446, 0.1272, 0.6912], ["O", "4a", 0.0786, 0.3454, 0.4473], ["O", "4a", 0.1551, 0.0768, 0.301], ["O", "4a", 0.2555, 0.4014, 0.7744], ["O", "4a", 0.2701, 0.3364, 0.1066], ["O", "4a", 0.288, 0.0721, 0.6381], ["O", "4a", 0.3056, 0.4461, 0.5419], ["O", "4a", 0.3504, 0.2827, 0.6571], ["O", "4a", 0.371, 0.0381, 0.0011], ["O", "4a", 0.4395, 0.1263, 0.5115], ["O", "4a", 0.4632, 0.2109, 0.1834], ["O", "4a", 0.5065, 0.3202, 0.4278]], "relaxed_in": "SCAN", "starting_structure": "a calculated one from the Materials Project", "before_relaxation": {"space_group": "Cc", "cell": {"a": 10.587, "b": 14.959, "c": 9.133, "beta": 125.32}, "sites": [["Pb", "4a", 0, 0.0028, 0], ["Pb", "4a", 0.0849, 0.427, 0.8633], ["Pb", "4a", 0.1113, 0.2498, 0.2033], ["Bi", "4a", 0.339, 0.1659, 0.8565], ["P", "4a", 0.2539, 0.3718, 0.611], ["P", "4a", 0.3186, 0.0629, 0.4808], ["P", "4a", 0.4476, 0.31, 0.2259], ["O", "4a", 0.0512, 0.1249, 0.7032], ["O", "4a", 0.0855, 0.3457, 0.4472], ["O", "4a", 0.168, 0.0782, 0.293], ["O", "4a", 0.2547, 0.4061, 0.771], ["O", "4a", 0.2728, 0.3321, 0.095], ["O", "4a", 0.2838, 0.076, 0.6251], ["O", "4a", 0.3099, 0.4476, 0.5456], ["O", "4a", 0.3568, 0.2863, 0.668], ["O", "4a", 0.3775, 0.0361, 0.0036], ["O", "4a", 0.448, 0.1262, 0.515], ["O", "4a", 0.4724, 0.2127, 0.1838], ["O", "4a", 0.4931, 0.3193, 0.42]]}}, "values": {"volume_Å3_per_atom": 14.73, "density_g_per_cm3": 6.62, "formation_energy_eV_per_atom": -2.037, "band_gap_eV": 4.14, "least_direct_gap_eV": 4.18, "magnetic_order": "none"}, "notes_on_the_results": {"notes": ["Relaxed Pb₃Bi(PO₄)₃: space group Cc, 38 atoms in the primitive cell, 14.73 Å³ per atom, 6.62 g/cm³", "Neighbours: Pb1, Pb2 and Pb3 have 6 O at 2.36 to 2.73 Å [more O from 3.25 Å]. Bi has 6 O at 2.22 to 2.53 Å. P1, P2 and P3 have 4 O at 1.53 to 1.56 Å. O1, O6 and O11 have 1 P at 1.55 Å, 1 Pb at 2.45 to 2.73 Å and 1 Bi at 2.25 to 2.51 Å. O2 and O9 have 1 P at 1.55 to 1.56 Å, 1 Bi at 2.22 to 2.23 Å (P–O–Bi 145 to 146°) and 1 Pb at 2.70 to 2.71 Å. O3, O4, O5 and O10 have 1 P at 1.53 to 1.54 Å and 2 Pb at 2.37 to 2.66 Å. O7 and O12 have 1 P at 1.53 Å and 2 Pb (1 at 2.36 to 2.37 and 1 at 2.66 Å). O8 has 1 P at 1.54 Å, 1 Pb at 2.51 Å and 1 Bi at 2.53 Å. The shortest Pb–Pb distance is 3.94 Å and Pb–Bi 3.98 Å.", "Formation energy: −2.037 eV per atom, from fcc Pb (space group Fm-3m), rhombohedral Bi (space group R-3m), black P (space group Cmce; measured enthalpies usually start from red P or else from white P, which lies higher) and O₂ molecules.", "Magnetism: no moments survive from a start with parallel spins.", "Band gap (SCAN): 4.14 eV, indirect, from the zone-boundary point k = (1, 0, −0.5) to a point near k = (0.05, 0.55, 0.21). The least direct gap is 4.18 eV, at a point near k = (0.93, 0, −0.53). Spin–orbit coupling, which is left out, may narrow this gap. In our tests on 266 insulators with bismuth, pooled over methods from PBE and r²SCAN to hybrids and G₀W₀, it took 0.45 eV off the gap in the median, and up to 1.7. Here k is in the reciprocal axes of the conventional cell."]}, "run_times": {"this_calculation": ["The learned potential PET-MAD, first guess at the structure, which DFT may not use (38 atoms): 12 s on 4 vCPUs (Intel Xeon).", "VASP, SCAN single point (38 atoms, 2×2×2 k-mesh, spin-polarised, light settings): 24 min on 4 vCPUs (AMD EPYC).", "VASP, SCAN single point (38 atoms, 36 k-points): 9.8 min on 16 vCPUs (AMD EPYC).", "The learned potential PET-OMat, finite-difference Hessian to precondition DFT's relaxation (38 atoms): 15 s on 4 vCPUs (Intel Xeon).", "VASP, SCAN relaxation (38 atoms, 2×2×2 k-mesh, 18 steps): 82 min on 16 vCPUs (AMD EPYC).", "VASP, SCAN single point with band energies (38 atoms, 3×3×3 k-mesh, bands at 85 k-points): 58 min on 16 vCPUs (AMD EPYC).", "Together these used 42 vCPU-hours."]}}